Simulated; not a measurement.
{"formula": "Ba2ZrO4", "space_group": "I4/mmm", "property": "Seebeck coefficient against doping and temperature", "of": {"carriers": "electrons"}, "method": {"name": "Boltzmann equation at a constant relaxation time, on HSE06's bands with spin–orbit coupling, as our own script fitted them to its levels and r²SCAN's", "program": "The DFT code and BoltzTraP2 26.3.1", "known_error": "In our only tests with gaps over 1 eV in r²SCAN, on three oxides and TiCoSb, whose gaps reach 2.2 eV, it fell short of all 14 measured coefficients, typically by a third."}, "notes": ["BoltzTraP2 interpolated the bands from 226 k-points that symmetry leaves distinct, and misses further points near the edges by about 1 meV.", "Each mass is that of one parabolic band with as many electrons and the same conductivity or Seebeck coefficient.", "While one sign of carrier conducts, the coefficient depends on how the relaxation time changes with energy, and not on its length. The second set of values has scattering in proportion to the density of states, which in doped crystals missed measurements by more, nearly always falling short, and sometimes had the wrong sign.", "The highest power factor is sought among the dopings of 10¹⁷ to 10²¹ per cm³ that give the coefficient the carriers' own sign, and leave the Fermi level within 0.5 eV of the gap.", "Doping only moves the Fermi level in the static crystal's bands, which is crude at 10²¹ per cm³. Phonon drag and polarons are left out, and whether the crystal can be so doped or so heated isn't calculated.", "The remaining notes are on the crystal's structure and ground state.", "The gap in r²SCAN is typically 20 to 30% too narrow, by our tests."], "caution": "Some of these results are doubtful; see the notes after them.", "structure": {"cell": {"a": 4.196, "c": 13.475}, "sites": [["Ba", "4e", 0, 0, 0.3526], ["Zr", "2a", 0, 0, 0], ["O", "4c", 0, 0.5, 0], ["O", "4e", 0, 0, 0.1572]], "relaxed_in": "r²SCAN", "starting_structure": "a calculated one from the Materials Project"}, "values": {"net_doping_per_cm3": [1e+18, 1e+19, 1e+20, 1e+21], "seebeck_coefficient_microvolt_per_K": {"300 K": [-516, -318, -127, -20], "600 K": [-580, -382, -186, -48], "900 K": [-620, -421, -225, -78]}, "seebeck_coefficient_with_scattering_by_density_of_states_microvolt_per_K": {"300 K": [-492, -298, -121, 14], "600 K": [-568, -370, -176, 11], "900 K": [-601, -402, -204, -6]}, "seebeck_coefficient_by_axis_microvolt_per_K": {"a": {"300 K": [-516, -318, -127, -18], "600 K": [-580, -382, -185, -43], "900 K": [-618, -420, -223, -71]}, "c": {"300 K": [-435, -237, -51, -134], "600 K": [-585, -394, -270, -210], "900 K": [-878, -684, -513, -232]}}, "conductivity_over_relaxation_time_1e18_per_ohm_m_s": {"300 K": [0.052, 0.52, 5.1, 43], "600 K": [0.05, 0.5, 5.0, 42], "900 K": [0.049, 0.49, 4.9, 41]}, "conductivity_over_relaxation_time_by_axis_1e18_per_ohm_m_s": {"a": {"300 K": [0.077, 0.77, 7.6, 64], "600 K": [0.076, 0.75, 7.5, 62], "900 K": [0.073, 0.73, 7.3, 59]}, "c": {"300 K": [0.00054, 0.005, 0.026, 2.7], "600 K": [0.00032, 0.0031, 0.025, 3.8], "900 K": [0.0006, 0.0061, 0.069, 4.8]}}, "fermi_level_above_the_conduction_band_bottom_eV": {"300 K": [-0.09, -0.03, 0.05, 0.4], "600 K": [-0.23, -0.11, 0.03, 0.38], "900 K": [-0.39, -0.21, -0.01, 0.36]}, "conductivity_mass_in_electron_masses": {"300 K": [0.55, 0.55, 0.55, 0.65], "600 K": [0.56, 0.56, 0.56, 0.66], "900 K": [0.57, 0.57, 0.58, 0.68]}, "seebeck_mass_in_electron_masses": {"300 K": [1.2, 1.2, 1.0, 0.67], "600 K": [0.98, 0.97, 0.91, 0.81], "900 K": [0.89, 0.88, 0.85, 0.9]}, "highest_power_factor_over_relaxation_time_1e10_W_per_m_K2_s": {"300 K": 8.7, "600 K": 17, "900 K": 27}, "doping_at_that_power_factor_per_cm3": {"300 K": 6e+19, "600 K": 1e+20, "900 K": 2e+20}, "seebeck_coefficient_at_that_power_factor_microvolt_per_K": {"300 K": -164, "600 K": -166, "900 K": -162}, "gap_of_these_bands_eV": 4.6}, "ground_state": {"method": "r²SCAN", "program": "dft", "energy_above_hull_meV_per_atom": 0, "magnetic_order": "none"}, "notes_on_the_results": {"notes": ["The bands are r²SCAN's, corrected by a fit to HSE06's own levels at 49 k-points. Near the edges the fit misses a point that is left out of it by about 5 meV, on average.", "The bands have a gap of 4.60 eV, against a gap of 3.62 eV in r²SCAN with spin–orbit coupling.", "Within 0.3 eV of their bottom, the conduction bands have minima at Γ (one valley).", "The values without an axis are for grains of all orientations side by side. It can conduct under 5% as well along c as it does at best, so the coefficient there is of little use."]}, "run_times": {"this_property": ["r²SCAN+SOC single point with band energies, 3 runs (7 atoms, 72 k-points): from 14 s (bands at 48 k-points) to 28 s (bands at 150 k-points) on 16 vCPUs, summing to 62 s.", "r²SCAN+SOC single point with band energies (7 atoms, 72 k-points, bands at 12 k-points): 13 s on 4 vCPUs (AMD EPYC).", "Gaussian-process model of a hybrid's correction to the bands, 3 runs: 1 to 2 s each on 4 vCPUs (AMD EPYC), summing to 5 s.", "HSE06+SOC single point with band energies, 2 runs (7 atoms, 75 k-points, light settings): 3.1 min (bands at 16 k-points) and 5.5 min (bands at 21 k-points) on 16 vCPUs (AMD EPYC).", "BoltzTraP2, band interpolation and Boltzmann transport (7 atoms, 11 bands, 226 irreducible k-points): 7 s on 4 vCPUs (AMD EPYC).", "BoltzTraP2, band interpolation and search for valleys (7 atoms, 11 bands, 226 irreducible k-points): 3 s on 4 vCPUs (AMD EPYC).", "Together these used 2.6 vCPU-hours."]}}